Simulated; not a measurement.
{"formula": "Sc2InAl2", "space_group": "Cmmm", "property": "electric field gradients and quadrupole couplings", "method": {"name": "r²SCAN", "program": "dft", "known_error": "In our tests on 74 crystals, 83 quadrupole couplings of various elements lay typically 10% from the measured ones, and within 25% four times in five, though small ones can be far off."}, "notes": ["The gradients are for atoms at rest. Vzz is the tensor's principal value of largest size. A coupling is the size of eQVzz/h, for the isotope's tabulated quadrupole moment Q (Stone, IAEA, INDC(NDS)-0833, 2021).", "Spin–orbit coupling is left out, which can move the gradients at and beside In. In our tests it moved some heavy elements' by next to nothing, and Bi's in Bi₂Se₃ by over half."], "caution": "Some of these results are doubtful; see the notes after them.", "values": {"sites": {"Sc": {"Vzz_1e21_V_per_m2": -2.17, "asymmetry": 0.13, "isotope": "45Sc", "quadrupole_coupling_size_MHz": 11.5, "highest_NQR_line_MHz": 2.47}, "In": {"Vzz_1e21_V_per_m2": -11.4, "asymmetry": 0.58, "isotope": "115In", "quadrupole_coupling_size_MHz": 213, "highest_NQR_line_MHz": 34.6}, "Al": {"Vzz_1e21_V_per_m2": 1.38, "asymmetry": 0.68, "Vzz_axis": "along c", "isotope": "27Al", "quadrupole_coupling_size_MHz": 4.88, "highest_NQR_line_MHz": 1.36}}}, "structure": {"cell": {"a": 4.411, "b": 14.083, "c": 3.196}, "sites": [["Sc", "4i", 0, 0.1196, 0], ["In", "2c", 0.5, 0, 0.5], ["Al", "4j", 0, 0.298, 0.5]], "relaxed_in": "r²SCAN", "starting_structure": "a calculated one from the Alexandria database"}, "ground_state": {"method": "r²SCAN", "program": "dft", "energy_above_hull_meV_per_atom": 15, "magnetic_order": "none"}, "notes_on_the_results": {"notes": ["By Löwdin's projections, Al's p orbital along the axis of Vzz holds 0.79 electrons, and the two across it 0.82 each on average. These counts move charge from anions to cations, so they compare only between sites with like neighbours, and to about 0.03 electron. In our tests an imbalance of under 0.2 electron followed the gradient poorly.", "At Sc and In, a coarser mesh of k-points may change the gradient by up to a quarter, or by 0.04 × 10²¹ V/m² where it is small."]}, "run_times": {"this_property": ["r²SCAN single point with electric field gradients (5 atoms, 4,200 k-points): 12 s on 16 vCPUs (AMD EPYC).", "r²SCAN single point with electric field gradients (5 atoms, 1,950 k-points): 17 s on 4 vCPUs (AMD EPYC).", "r²SCAN single point (5 atoms, 864 k-points): 13 s on 4 vCPUs (AMD EPYC).", "Together these used 5.2 vCPU-minutes."]}}